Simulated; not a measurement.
{"formula": "Sr2Ag6InGa", "space_group": "C2/m", "property": "Bader charges", "method": {"name": "r²SCAN, with Bader's analysis of the density", "program": "our DFT code", "known_error": "In our tests on over 100 crystals, our DFT code's and VASP's mean charges of an element differed by 0.01 e in the median, and by about 0.3 e at most, in perchlorates, where our DFT code's match a calculation with all the electrons."}, "notes": ["Sites are numbered by element in the order of the structure's list, and are given only where an element's atoms differ by 0.05 e or more.", "A Bader charge is not an oxidation state: in a salt it's usually smaller, and in an alloy it also counts how the atoms share the space.", "Our own script averages the atoms' charges, and gives any maximum of the density on a bond between two like atoms of a non-metal or metalloid to those atoms.", "Electrons between the atoms, as in an electride, count as an atom's unless the density has a maximum there."], "values": {"mean_charges_e": {"Sr": 1.44, "Ag": -0.47, "In": -0.08, "Ga": -0.01}, "charges_of_unlike_sites_e": {"Ag1": -0.38, "Ag2": -0.51}, "mean_basin_volumes_Å3": {"Sr": 21.9, "Ag": 25.7, "In": 27.7, "Ga": 21.2}}, "structure": {"cell": {"a": 12.829, "b": 5.748, "c": 8.99, "beta": 131.83}, "sites": [["Sr", "4i", 0.2535, 0, 0.7971], ["Ag", "4i", 0.2517, 0, 0.4065], ["Ag", "8j", 0.0124, 0.2516, 0.2718], ["In", "2a", 0, 0, 0], ["Ga", "2d", 0, 0.5, 0.5]], "relaxed_in": "r²SCAN", "starting_structure": "a calculated one from the Alexandria database"}, "ground_state": {"method": "r²SCAN", "program": "our DFT code", "energy_above_hull_meV_per_atom": 103, "magnetic_order": "none"}, "run_times": {"this_property": ["Our DFT code, r²SCAN single point with Bader charges (10 atoms, 360 k-points): 10 s on 16 vCPUs (AMD EPYC)."]}}